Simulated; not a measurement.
{"formula": "Sc3Ag", "space_group": "Imma", "property": "Bader charges", "method": {"name": "r²SCAN, with Bader's analysis of the density", "program": "our DFT code", "known_error": "In our tests on over 100 crystals, our DFT code's and VASP's mean charges of an element differed by 0.01 e in the median, and by about 0.3 e at most, in perchlorates, where our DFT code's match a calculation with all the electrons."}, "notes": ["A Bader charge is not an oxidation state: in a salt it's usually smaller, and in an alloy it also counts how the atoms share the space.", "Our own script averages the atoms' charges, and gives any maximum of the density on a bond between two like atoms of a non-metal or metalloid to those atoms.", "Electrons between the atoms, as in an electride, count as an atom's unless the density has a maximum there."], "caution": "Some of these results are doubtful; see the notes after them.", "structure": {"cell": {"a": 6.316, "b": 8.822, "c": 6.387}, "sites": [["Sc", "4e", 0, 0.25, 0.0884], ["Sc", "8g", 0.25, 0.5481, 0.25], ["Ag", "4e", 0, 0.25, 0.5036]], "relaxed_in": "r²SCAN", "starting_structure": "a calculated one from the Alexandria database"}, "values": {"mean_charges_e": {"Sc": null, "Ag": -2.83}, "mean_basin_volumes_Å3": {"Sc": 15.5, "Ag": 38.3}, "electrons_outside_the_atoms_per_formula_unit": null}, "ground_state": {"method": "r²SCAN", "program": "our DFT code", "energy_above_hull_meV_per_atom": 16, "magnetic_order": "none"}, "notes_on_the_results": {"notes": ["The density has maxima away from the nuclei, whose 0.51 electrons per formula unit belong to no atom.", "Some are so faint that a small change of the density could remove them. Sc has +1.11 e with them and about +0.94 without, so its charge is not settled.", "The basins leave out 5% of the cell, where the density is under 0.001 electrons per bohr³ or belongs to no atom."]}, "run_times": {"this_property": ["Our DFT code, r²SCAN single point with Bader charges (8 atoms, 8×8×8 k-mesh): 31 s on 4 vCPUs (AMD EPYC)."]}}